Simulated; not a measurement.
{"formula": "Sc2Ni15Ir2", "space_group": "R-3m", "property": "Mössbauer parameters", "of": {"nucleus": "193Ir"}, "method": {"name": "r²SCAN", "program": "dft", "known_error": "These runs use the DFT code's usual PAW data, as the ground state did."}, "notes": ["The hyperfine field rests on the calculated magnetic order, leaves out its orbital and dipolar parts, which can be as large, and isn't given as a value. It has hardly been tested at this nucleus, and may be several times off.", "Spin–orbit coupling is left out, which can move the gradients at and beside Ir. In our tests it moved some heavy elements' by next to nothing, and Bi's in Bi₂Se₃ by over half.", "The gradients are those of the magnetic state, whose order, uneven filling of the orbitals or slight distortion can give a site a gradient or an asymmetry that the structure's symmetry forbids.", "The remaining notes are on the crystal's structure and ground state.", "r²SCAN can give a metal moments that are too large, or that the real one lacks, and can choose the wrong order."], "structure": {"cell": {"a": 8.181, "c": 11.995}, "sites": [["Sc", "6c", 0, 0, 0.3409], ["Ni", "9d", 0.5, 0, 0.5], ["Ni", "18f", 0.3024, 0, 0], ["Ni", "18h", 0.1635, 0.8365, 0.4884], ["Ir", "6c", 0, 0, 0.1046]], "relaxed_in": "r²SCAN", "starting_structure": "a calculated one from the Alexandria database"}, "values": {"sites": {"Ir": {"isomer_shift_mm_per_s": 0.84, "quadrupole_splitting_mm_per_s": 0.79, "Vzz_1e21_V_per_m2": 5.13, "asymmetry": 0, "Vzz_axis": "along c (towards a neighbouring Ir)", "contact_hyperfine_field_T": null}}}, "ground_state": {"method": "r²SCAN", "program": "dft", "energy_above_hull_meV_per_atom": 80, "magnetic_order": "ferromagnetic"}, "notes_on_the_results": {"notes": ["The parameters are for atoms at rest. Velocities are for the γ ray of 73 keV. The splitting has the sign of eQVzz, for the ground level's tabulated quadrupole moment Q of +751 mb (Stone, IAEA, INDC(NDS)-0833, 2021).", "At Ir the calculation gives a contact hyperfine field of −26.5 T, counted as positive along the crystal's net spin moment.", "By Löwdin's projections in the DFT code, Ir's d orbitals hold 8.10 electrons, and dxy + dx²−y² − (dxz + dyz)/2 − dz² is +0.01, with z along the axis of Vzz. These counts move charge from anions to cations, so they compare only between sites with like neighbours, and to about 0.03 electron. A positive imbalance makes Vzz more positive, but uneven p orbitals, which aren't counted, often outweigh it.", "The isomer shift is against Ir metal, from the density at the nucleus by a straight line that is fitted to the measured shifts of 7 sites. So few sites make the known error itself unsure, and five of them are complex ions, which we calculated in salts of our own choice."]}, "run_times": {"this_property": ["r²SCAN single point with electric field gradients (19 atoms, 832 k-points, spin-polarised): 4.0 min on 16 vCPUs (Intel Xeon).", "r²SCAN single point with electric field gradients on a coarser k-mesh as a check (19 atoms, 500 k-points, spin-polarised): 2.4 min on 16 vCPUs (Intel Xeon).", "r²SCAN single point (19 atoms, 500 k-points, spin-polarised): 2.5 min on 16 vCPUs (Intel Xeon).", "Together these used 2.4 vCPU-hours."]}}